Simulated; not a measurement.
{"formula": "Na5Sm4Si4O16F", "space_group": "I-4", "property": "second-order optical susceptibility", "method": {"name": "r²SCAN perturbation theory to third order, for the electrons at low frequency with the ions held", "program": "Our DFT code, with our own scripts for the figures over directions", "known_error": "In our tests on 17 crystals with gaps over 1.5 eV in r²SCAN, a main entry was typically 15% from the one measured with infrared light and at worst 3 times it, in NaNO₂, and small entries were far rougher."}, "notes": ["The response has local fields but no excitons, and keeps r²SCAN's own gap, which is about 5.5 eV on its k-mesh, though a mesh can miss the band edges.", "d is half of χ⁽²⁾, in Voigt's notation with x, y and z along a, b and c. Symmetry, and Kleinman's at low frequency, gives the entries that aren't listed, and all change sign in the inverted crystal.", "A powder's d is Kurtz and Perry's root mean square over orientations, which ignores phase matching. The largest d is a size, without its sign.", "Miller's ratio is the powder's d over the cube of the mean linear susceptibility.", "The tests that give the known error had no compound of Sm.", "The remaining notes are on the crystal's structure and ground state.", "Sm is calculated as trivalent, with its 4f electrons held in the core, so their moment and levels are left out. Its PAW file is pslibrary's, regenerated with an added f projector that was set by agreement with VASP.", "Sm's empty 4f level may really lie below the conduction band, and narrow the gap.", "The gap in r²SCAN is usually too narrow, unless a real 4f level lies inside it."], "values": {"powder_d_pm_per_V": 0.18, "largest_d_with_pump_and_harmonic_polarised_alike_pm_per_V": 0.25, "light_polarised_for_that_d": "at θ = 55° from z and φ = 1° from x", "d_pm_per_V": {"d31": -0.21, "d14": -0.01}, "refractive_indices_for_light_polarised": {"across c": 1.727, "along c": 1.739}, "miller_ratio_pm_per_V": 0.023}, "structure": {"cell": {"a": 11.768, "c": 5.455}, "sites": [["Na", "2a", 0, 0, 0], ["Na", "8g", 0.0889, 0.3944, 0.4866], ["Sm", "8g", 0.1164, 0.8167, 0.4773], ["Si", "8g", 0.1026, 0.2474, 0.9898], ["O", "8g", 0.035, 0.2116, 0.7413], ["O", "8g", 0.0477, 0.1849, 0.2273], ["O", "8g", 0.1075, 0.3851, 0.0239], ["O", "8g", 0.2026, 0.7671, 0.0591], ["F", "2b", 0, 0, 0.5]], "relaxed_in": "r²SCAN", "starting_structure": "a calculated one from the Materials Project"}, "ground_state": {"method": "r²SCAN", "program": "our DFT code", "energy_above_hull_meV_per_atom": 0, "magnetic_order_without_4f_moments": "none"}, "run_times": {"this_property": ["Our DFT code, r²SCAN DFPT Raman tensors and χ⁽²⁾ with their ground state (30 atoms, 3×3×3 k-mesh, 4×4×4 k-mesh for the field's response in a reduced basis): 22 min on 16 vCPUs (Intel Xeon)."]}}